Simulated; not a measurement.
{"formula": "La2PtAu3Zn4", "space_group": "P-4m2", "property": "optical response and colour of a metal", "method": {"name": "r²SCAN", "program": "dft", "known_error": "In our tests on 21 metals, its reflectance near 633 nm missed the measured one by 4 percentage points in the median, but by 19 to 28 in copper, TiN and AuAl₂, and in an earlier test by 38 in VN."}, "notes": ["The spectrum is that of independent particles, without local fields or spin–orbit coupling. The free electrons' damping isn't calculated, but taken as 0.1 eV. The transitions between bands are smeared by 0.1 eV, and their lifetimes, which would smooth peaks and dips, are left out.", "A reflectance is a flat surface's at normal incidence, and the colour is that of its mirror reflection in daylight. They and ε are means over polarisations. The film is free-standing and has that mean ε, and the sunlight is AM1.5G. The sphere is far smaller than the wavelength, and a value for a range is a mean over photon energy.", "r²SCAN puts the filled d bands of Au too high, so any transitions from them begin too low, in a true metal by some tenths of an eV. r²SCAN misplaces the f levels of La, so the transitions from or to them are unreliable.", "The lowest plasmon is taken as the first energy at which ε₁ rises through zero with an ε₂ under 2, or under 5 if that zero is sharp. The strongest peak of energy loss can lie far higher. Over 8 eV ε₁ often grazes zero, so the plasmon can be many eV wide, and another zero could have counted. Its energy hasn't been tested against measurement."], "values": {"unscreened_plasma_energy_of_free_electrons_eV": 4.15, "least_unscreened_plasma_energy_over_polarisations_eV": 3.14, "polarisation_of_plasmon_and_onset": "across c", "lowest_plasmon_eV": 11.13, "interband_onset_eV": null, "reflectance_percent": {"450 nm": 59, "550 nm": 58, "633 nm": 62, "650 nm": 63}, "permittivity_at_633_nm": {"ε1": -7.6, "ε2": 13}, "interband_ε2": {"0.5 eV": 103, "0.75 eV": 62, "1 eV": 43, "1.25 eV": 28, "1.5 eV": 22, "2 eV": 13, "3 eV": 6.0, "5 eV": 6.6}, "plasmonic_quality_−ε1/ε2_at_633_nm": 0.57, "colour_CIELAB": {"L*": 82, "a*": 0, "b*": 1, "C*": 1}, "sunlight_absorbed_by_an_opaque_piece_percent": 32, "daylight_through_a_10_nm_film_percent": 30, "width_of_hyperbolic_range_eV": 0.0, "absorption_of_a_small_sphere_in_water_um2_per_um3": {"400 to 700 nm": 26, "700 to 1350 nm": 4.3}, "mean_interband_ε2_from_800_to_2500_nm": 46}, "structure": {"cell": {"a": 4.535, "c": 9.922}, "sites": [["La", "2g", 0, 0.5, 0.2406], ["Pt", "1a", 0, 0, 0], ["Au", "1b", 0.5, 0.5, 0], ["Au", "2g", 0, 0.5, 0.6272], ["Zn", "1c", 0.5, 0.5, 0.5], ["Zn", "1d", 0, 0, 0.5], ["Zn", "2g", 0, 0.5, 0.8805]], "relaxed_in": "r²SCAN", "starting_structure": "a calculated one from the Alexandria database"}, "ground_state": {"method": "r²SCAN", "program": "dft", "energy_above_hull_meV_per_atom": 43, "magnetic_order": "none"}, "notes_on_the_results": {"notes": ["The free electrons' plasma energy is 4.15 eV (4.6 across c and 3.1 along c). The plasmon is given for light polarised across c, where the crystal conducts best. That polarisation's ε₁ first rises through zero at 3.27 eV, but with an ε₂ of 5.6 that is too damped to count as a plasmon. The lowest zero that is sharp, or has little loss, is the plasmon at 11.13 eV.", "Up to 8 eV, the mean ε₂ of the transitions between bands has a local peak of 8.0 at 3.7 eV. For light polarised across c, the ε₂ of the transitions between bands is already over 1 at 0.3 eV, the lowest energy that is looked at, so no onset is given. A clear window, in which it stays under 1 just above the plasmon, is looked for only where the plasmon lies under 5 eV.", "At 633 nm, depending on the polarisation, it reflects 60% across c and 66% along c, a contrast of 6 points.", "Between 0.5 and 5 eV, a small sphere of it in water absorbs with its most prominent peak at 3.11 eV, where its cross-section for each volume is 60 μm² per μm³ and ε is −2.4 + 5.0i. By 5 eV that cross-section has risen further, to 73. The sphere's plasmon needs ε₁ near −3.5 and a small ε₂.", "From 4.43 eV to 4.71 eV, ε₁ is negative for one polarisation and positive for another, and that is the widest of several such stretches. But to count as hyperbolic it has to be larger in size than ε₂ in both, and no such range is 0.05 eV wide. Within that stretch it comes nearest at 4.56 eV, where ε is −0.97 + 7.9i across c and 0.68 + 6.6i along c."]}, "run_times": {"this_property": ["r²SCAN single point with independent-particle optics (10 atoms, 294 k-points, 147-point k-mesh for the optics, 165 bands, k·p interpolation between the k-points): 1.8 min on 4 vCPUs (AMD EPYC)."]}}